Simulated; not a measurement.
{"formula": "ThP2", "space_group": "Pnma", "property": "surface energy and work function", "of": {"face": "(1 0 1)", "termination": "ThP, with P at 1.22 Å beneath it as cut"}, "method": {"name": "r²SCAN on a slab", "program": "dft", "known_error": "In our r²SCAN tests, work functions were 0.2 eV too low on average and up to 0.7 (37 faces of 16 crystals), and five elements' mean surface energies within 21% of measurement; compounds' are untested."}, "notes": ["The surface stress is rough: in our test on one face of a metal, it went from 0.8 to 1.9 N/m with the mesh and the thickness.", "The cut breaks 17.4 Th–P (2.93 to 3.04 Å) bonds per nm², for the two new faces together.", "The slab is bare and stoichiometric. A learned potential (PET-OMat) chose its cut and starting positions, from which r²SCAN relaxed it. A reconstruction may have been missed, and no other thickness was tried.", "The values leave out spin–orbit coupling.", "The remaining notes are on the crystal's structure and ground state.", "A real form can lie above another if it is made at high pressure or temperature. DFT can also misrank two forms, as r²SCAN puts rutile above anatase, and hcp Co above bcc."], "caution": "The crystal's structure or ground state is in some doubt; see the notes after the results.", "values": {"surface_energy_J_per_m2": 1.09, "work_function_eV": 3.86, "tensile_surface_stress_averaged_over_directions_N_per_m": -0.8, "outer_atoms_move_out_from_slab_middle_A": {"P": -0.02, "Th": -0.25}}, "structure": {"cell": {"a": 7.246, "b": 3.868, "c": 9.422}, "sites": [["Th", "4c", 0.2007, 0.25, 0.1533], ["P", "4c", 0.0825, 0.25, 0.4612], ["P", "4c", 0.1035, 0.25, 0.8396]], "relaxed_in": "r²SCAN", "starting_structure": "a calculated one from the Materials Project", "slab": {"atoms": 24, "thickness_A": 11.5, "surface_cell": {"a": 3.87, "b": 11.89, "gamma": 90.0}}}, "ground_state": {"method": "r²SCAN", "program": "dft", "energy_above_hull_meV_per_atom": 29, "magnetic_order": "none"}, "notes_on_the_results": {"notes": ["Relaxing forms new P–P bonds of 2.22 Å.", "The remaining notes are on the crystal's structure and ground state.", "Another structure of this formula, one built by analogy with a form of UP₂, in space group I4mm, lies 16 meV per atom below the crystal."]}, "run_times": {"this_property": ["The learned potential PET-OMat, first guess at the structure, which DFT may not use (12 atoms): 9 s on 4 vCPUs (AMD EPYC).", "The learned potential PET-OMat, screening and relaxations of candidate slabs, 3 runs (at most 112 atoms): from 35 s (1 face) to 4.5 min (14 faces) on 16 vCPUs, summing to 6.0 min.", "r²SCAN relaxation in a fixed cell, 3 runs (cell with vacuum): from 81 s (24 atoms, 40 k-points, 8 steps) to 2.5 min (72 atoms, 15 k-points, 7 steps) on 16 vCPUs (AMD EPYC), summing to 5.9 min.", "r²SCAN single point, 6 runs: from 19 s (24 atoms, 392 k-points) to 2.5 min (48 atoms, 56 k-points, cell with vacuum) on 16 vCPUs (AMD EPYC), summing to 6.9 min.", "Together these used 5.0 vCPU-hours.", "These runs were for 3 cuts of its faces together."]}}